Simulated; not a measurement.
{"formula": "NiPtCuSn", "space_group": "Pmmm", "property": "orbital make-up of the electronic states", "method": {"name": "r²SCAN, with Löwdin's projections of the states", "program": "our DFT code", "known_error": "In our tests on 61 crystals, our DFT code and VASP agreed within 0.05 eV on a centre and 1 point on a share nine times in ten, but another choice of orbitals often changes a share by 10 to 60% of itself, and typically moves a centre by 0.1 eV, or by 0.3 for an early metal's d and 0.7 for a metal's p."}, "notes": ["Our DFT code projects the states on free atoms' orbitals, made orthogonal by Löwdin's method, and our own script averages over energy, so counts and shares are approximate.", "A shell's centre is the mean energy of the middle 80% of its filled states, over all its element's atoms, and its marks are the means around their 10% and 90% points. Its count includes its share of the bonds, so a formally empty shell has one too.", "Energies are from the Fermi level, and states are counted down to −12 eV, or −17 for Sn 5s and Sn 5p. A shell may have gaps between its marks, so its centre is a mean and needn't be a level. Weight in a distant band can pull a mark far out, and the centre too.", "Densities of states are of both spins, and are converged to about 5%, except beside narrow peaks and in dips. Those at the Fermi level are averaged over about 0.1 eV, so beside a steep edge they take in its tail.", "The rest of the states lies in shells that aren't named, such as most elements' outer s, or in no orbital, as between the atoms. Most metals' empty p shells aren't projected on, so their neighbours' counts and shares take in part of that weight.", "These states are calculated without spin–orbit coupling, which would split Pt 5d and Sn 5p."], "values": {"filled_shells": {"Ni 3d": {"electrons_per_atom": 8.9, "centre_eV": -1.76, "lower_mark_eV": -3.7, "upper_mark_eV": -1.0}, "Pt 5d": {"electrons_per_atom": 9.1, "centre_eV": -3.87, "lower_mark_eV": -5.8, "upper_mark_eV": -1.5}, "Cu 3d": {"electrons_per_atom": 9.7, "centre_eV": -3.16, "lower_mark_eV": -4.7, "upper_mark_eV": -1.9}, "Sn 5s": {"electrons_per_atom": 1.4, "centre_eV": -8.62, "lower_mark_eV": -10.9, "upper_mark_eV": -2.2}, "Sn 5p": {"electrons_per_atom": 2.9, "centre_eV": -4.87, "lower_mark_eV": -7.6, "upper_mark_eV": -1.3}}, "states_at_the_fermi_level_per_eV_per_atom": 0.37, "mean_states_per_eV_per_atom_in_ranges_from_the_fermi_level": {"−1.5 to 0 eV": 0.97, "−0.3 to 0 eV": 0.39, "0 to 0.3 eV": 0.38, "0 to 1.5 eV": 0.37}, "shares_at_the_fermi_level_percent": {"Ni 3d": 28, "Sn 5p": 27, "Pt 5d": 19, "Cu 3d": 11, "Sn 5s": 3, "the rest": 12}, "states_at_the_fermi_level_per_eV_per_atom_of_its_element": {"Ni 3d": 0.41, "Pt 5d": 0.28, "Cu 3d": 0.16, "Sn 5s": 0.04, "Sn 5p": 0.4}}, "structure": {"cell": {"a": 3.77, "b": 3.814, "c": 3.974}, "sites": [["Ni", "1a", 0, 0, 0], ["Pt", "1d", 0.5, 0, 0.5], ["Cu", "1g", 0, 0.5, 0.5], ["Sn", "1f", 0.5, 0.5, 0]], "relaxed_in": "r²SCAN", "starting_structure": "a calculated one from the Alexandria database"}, "ground_state": {"method": "r²SCAN", "program": "our DFT code", "energy_above_hull_meV_per_atom": 82, "magnetic_order": "none"}, "notes_on_the_results": {"notes": ["Within 1.5 eV of the Fermi level the density of states, per eV and atom and averaged over about 0.1 eV, is highest (2.41) at the lower end of that range. Within 1.5 eV of the Fermi level it is lowest (0.28) at the upper end of that range."]}, "run_times": {"this_property": ["Our DFT code, r²SCAN single point with density of states (4 atoms, 810 k-points, 17×17×17 k-mesh for the density of states): 90 s on 4 vCPUs (Intel Xeon)."]}}